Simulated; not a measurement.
{"formula": "Ag4Ru6O19", "space_group": "I23", "property": "Bader charges", "method": {"name": "r²SCAN, with Bader's analysis of the density", "program": "our DFT code", "known_error": "In our tests on over 100 crystals, our DFT code's and VASP's mean charges of an element differed by 0.01 e in the median, and by about 0.3 e at most, in perchlorates, where our DFT code's match a calculation with all the electrons."}, "notes": ["Sites are numbered by element in the order of the structure's list, and are given only where an element's atoms differ by 0.05 e or more.", "A range is over the atoms of one site, which the magnetic order or its distortion makes unlike.", "A Bader charge is not an oxidation state: in a salt it's usually smaller, and in an alloy it also counts how the atoms share the space.", "Our own script averages the atoms' charges, and gives any maximum of the density on a bond between two like atoms of a non-metal or metalloid to those atoms.", "Electrons between the atoms, as in an electride, count as an atom's unless the density has a maximum there.", "The remaining notes are on the crystal's structure and ground state.", "Without a U, r²SCAN can turn an insulating oxide or halide with moments into a metal.", "r²SCAN can give a metal moments that are too large, or that the real one lacks, and can choose the wrong order."], "caution": "The crystal's structure or ground state is in some doubt; see the notes after the results.", "values": {"mean_charges_e": {"Ag": 0.92, "Ru": 2.16, "O": -0.88}, "charges_of_unlike_sites_e": {"Ag": {"from": 0.91, "to": 0.96}, "O1": -0.82, "O2": -0.87, "O3": -0.88}, "mean_basin_volumes_Å3": {"Ag": 18.8, "Ru": 9.5, "O": 12.3}}, "structure": {"cell": {"a": 9.049}, "sites": [["Ag", "8c", 0.1389, 0.1389, 0.1389], ["Ru", "12e", 0.1657, 0.5, 0], ["O", "2a", 0, 0, 0], ["O", "12d", 0.3666, 0, 0], ["O", "24f", 0.0124, 0.2866, 0.3307]], "relaxed_in": "r²SCAN", "starting_structure": "a calculated one from the Alexandria database"}, "ground_state": {"method": "r²SCAN", "program": "our DFT code", "energy_above_hull_meV_per_atom": 93, "magnetic_order": "ferrimagnetic"}, "notes_on_the_results": {"notes": ["The remaining notes are on the crystal's structure and ground state.", "In its magnetic order, a distortion shifts atoms by up to 0.07 Å, which is averaged out in the structure that is given.", "The ground state leaves out spin–orbit coupling, which is strong on Ru, and can change or remove the moments, and with them the order and any gap."]}, "run_times": {"this_property": ["Our DFT code, r²SCAN single point with Bader charges (29 atoms, 256 k-points, spin-polarised): 2.8 min on 16 vCPUs (AMD EPYC)."]}}